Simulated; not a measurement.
{"formula": "La2Rh2Al", "space_group": "C2/c", "property": "optical response and colour of a metal", "method": {"name": "r²SCAN", "program": "dft", "known_error": "In our tests on 21 metals, its reflectance near 633 nm missed the measured one by 4 percentage points in the median, but by 19 to 28 in copper, TiN and AuAl₂, and in an earlier test by 38 in VN."}, "notes": ["The spectrum is that of independent particles, without local fields or spin–orbit coupling. The free electrons' damping isn't calculated, but taken as 0.1 eV. The transitions between bands are smeared by 0.1 eV, and their lifetimes, which would smooth peaks and dips, are left out.", "A reflectance is a flat surface's at normal incidence, and the colour is that of its mirror reflection in daylight. They and ε are means over polarisations. The film is free-standing and has that mean ε, and the sunlight is AM1.5G. The sphere is far smaller than the wavelength, and a value for a range is a mean over photon energy.", "r²SCAN misplaces the f levels of La, so the transitions from or to them are unreliable.", "The lowest plasmon is taken as the first energy at which ε₁ rises through zero with an ε₂ under 2, or under 5 if that zero is sharp. The strongest peak of energy loss can lie far higher. Over 8 eV ε₁ often grazes zero, so the plasmon can be many eV wide, and another zero could have counted. Its energy hasn't been tested against measurement."], "values": {"unscreened_plasma_energy_of_free_electrons_eV": 2.34, "least_unscreened_plasma_energy_over_polarisations_eV": 2.09, "polarisation_of_plasmon_and_onset": "in the direction in which the crystal conducts best", "lowest_plasmon_eV": 11.72, "interband_onset_eV": null, "reflectance_percent": {"450 nm": 52, "550 nm": 50, "633 nm": 54, "650 nm": 54}, "permittivity_at_633_nm": {"ε1": 0.21, "ε2": 19}, "interband_ε2": {"0.5 eV": 86, "0.75 eV": 51, "1 eV": 36, "1.25 eV": 29, "1.5 eV": 24, "2 eV": 18, "3 eV": 17, "5 eV": 6.8}, "colour_CIELAB": {"L*": 77, "a*": 2, "b*": -1, "C*": 2}, "sunlight_absorbed_by_an_opaque_piece_percent": 43, "daylight_through_a_10_nm_film_percent": 24, "width_of_hyperbolic_range_eV": 0.0, "absorption_of_a_small_sphere_in_water_um2_per_um3": {"400 to 700 nm": 14, "700 to 1350 nm": 5.0}, "mean_interband_ε2_from_800_to_2500_nm": 41}, "structure": {"cell": {"a": 10.253, "b": 5.79, "c": 7.784, "beta": 105.48}, "sites": [["La", "8f", 0.1476, 0.1472, 0.1509], ["Rh", "8f", 0.1293, 0.3657, 0.5097], ["Al", "4e", 0, 0.622, 0.25]], "relaxed_in": "r²SCAN", "starting_structure": "a calculated one from the Alexandria database"}, "ground_state": {"method": "r²SCAN", "program": "dft", "energy_above_hull_meV_per_atom": 2, "magnetic_order": "none"}, "notes_on_the_results": {"notes": ["The free electrons' plasma energy is 2.34 eV (2.6 at 11° from c, 2.3 at 27° from a and 2.1 along b). The plasmon is given for light polarised in the direction in which the crystal conducts best. That polarisation's ε₁ first rises through zero at 0.20 eV, but with an ε₂ of 197 that is too damped to count as a plasmon. The lowest zero that is sharp, or has little loss, is the plasmon at 11.72 eV.", "For light polarised in the direction in which the crystal conducts best, the ε₂ of the transitions between bands is already over 1 at 0.3 eV, the lowest energy that is looked at, so no onset is given. A clear window, in which it stays under 1 just above the plasmon, is looked for only where the plasmon lies under 5 eV.", "At 633 nm, by axis, ε is −5.2 + 16i at 22° from c, 2.1 + 20i along b and 3.8 + 21i at 37° from a. Depending on the polarisation, the reflectance runs from 52 to 57%, a contrast of 6 points by the unrounded values.", "The absorption of a small sphere of it in water has no strong, clear peak between 0.5 and 5 eV, but rises to 80 μm² per μm³ by 5 eV. The sphere's plasmon needs ε₁ near −3.5 and a small ε₂.", "From 0.58 eV to 2.45 eV, ε₁ is negative for one polarisation and positive for another, and that is the widest of several such stretches. But to count as hyperbolic it has to be larger in size than ε₂ in both, and no such range is 0.05 eV wide. Within that stretch it comes nearest at 1.32 eV, where ε is −13 + 33i at 19° from c and 8.5 + 28i at 35° from a."]}, "run_times": {"this_property": ["r²SCAN single point with independent-particle optics (10 atoms, 288 k-points, 131 empty bands): 32 min on 16 vCPUs (AMD EPYC)."]}}